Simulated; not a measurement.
{"formula": "Sr2EuMoO6", "space_group": "P2_1/c", "property": "plasma frequency and Fermi velocity", "method": {"name": "r²SCAN", "program": "The DFT code and BoltzTraP2 26.3.1", "known_error": "In our tests on 28 metals, its plasma frequencies missed the measured ones by 13% in the median and were mostly too high, most of all in the magnets Fe and FeSn, at 1.7 and 2.6 times the measured."}, "notes": ["BoltzTraP2 interpolated the bands from 1488 irreducible k-points. The sums over the Fermi surface are at 300 K, without spin–orbit coupling. The plasma frequency is Drude's, unscreened. All electrons are taken to have one mean free path λ, which isn't calculated. Correlations that make electrons heavier are left out.", "r²SCAN puts europium's filled 4f states too high, so the real crystal may be a semiconductor, with no Fermi surface.", "These are the figures of the magnetic order that is given, and can change much with that order.", "The remaining notes are on the crystal's structure and ground state.", "r²SCAN can make the volume of a compound of divalent Eu 5% too small. It also binds trivalent Eu too weakly, by about 0.6 eV for each Eu atom beyond its usual error, in our test against measurement.", "r²SCAN can choose the wrong magnetic order in a metal."], "caution": "The crystal's structure or ground state is in some doubt; see the notes after the results.", "structure": {"cell": {"a": 5.817, "b": 5.959, "c": 10.091, "beta": 124.82}, "sites": [["Sr", "4e", 0.261, 0.0464, 0.749], ["Eu", "2a", 0, 0, 0], ["Mo", "2d", 0.5, 0, 0.5], ["O", "4e", 0.1851, 0.0317, 0.2757], ["O", "4e", 0.2749, 0.6845, 0.0444], ["O", "4e", 0.3739, 0.2309, 0.0526]], "relaxed_in": "r²SCAN", "starting_structure": "a calculated one from the Open Quantum Materials Database"}, "values": {"plasma_frequency_eV": 0.75, "rms_fermi_velocity_1e5_m_per_s": 1.01, "resistivity_times_mean_free_path_1e-16_ohm_m2": 113, "lowest_plasma_frequency_eV": 0.72, "highest_plasma_frequency_eV": 0.79, "resistivity_times_mean_free_path_along_best_axis_1e-16_ohm_m2": 105, "resistivity_times_mean_free_path_along_worst_axis_1e-16_ohm_m2": 126, "spin_polarisation_of_current_percent": 100}, "ground_state": {"method": "r²SCAN", "program": "dft", "energy_above_hull_meV_per_atom": 0, "magnetic_order": "ferromagnetic"}, "notes_on_the_results": {"notes": ["The plasma frequency is 0.79 eV along b, 0.74 at 16° from the normal to the bc plane and 0.72 at 16° from c, with a root mean square of 0.75.", "The resistivity times λ is 105 × 10⁻¹⁶ Ω m² along b, 109 at 16° from the normal to the ab plane and 126 at 16° from a, with a harmonic mean of 113.", "The mean plasma frequency is 0.75 eV for the majority spin and 0.00 eV for the minority spin, which add in squares. In these sums the two spins have 0.30 and 0.00 states per eV and atom. With one relaxation time, the current's spin polarisation is 100%, in favour of the majority spin.", "The remaining notes are on the crystal's structure and ground state.", "Its Eu has a moment of about 6 μB, which marks it as trivalent, or nearly so. The real trivalent ion has no moment in its ground state, since its orbital moment, which is left out here, cancels its spin. r²SCAN also puts its one empty majority-spin 4f level at or just above the Fermi level, which closes any real gap or makes it far too narrow.", "r²SCAN puts europium's filled 4f states too high, which often closes a gap, and then makes its magnetic order unreliable. In that functional the crystal's electrons nearly fill whole bands, so the real one may well be a semiconductor."]}, "run_times": {"this_property": ["r²SCAN single point with band energies, 10 runs (20 atoms, 336 k-points, spin-polarised): from 82 s (bands at 267 k-points) to 2.0 min (bands at 320 k-points) on 16 vCPUs (AMD EPYC), summing to 17 min.", "BoltzTraP2, band interpolation and Boltzmann transport, 4 runs (20 atoms, 17 bands): from 4 s (78 irreducible k-points) to 12 s (1,488 irreducible k-points) on 4 vCPUs (Intel Xeon), summing to 29 s.", "Together these used 4.5 vCPU-hours."]}}